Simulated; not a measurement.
{"fragment": "Ni(cyclo[C(CHCH3)CHCHCHCH])", "formula": "NiC7H8", "covered_by": "I*, 2 in the cell, or 2.1 a nm²", "face": "NiAl(110)", "about": "Part of a network of reactions for the thermal atomic layer deposition of NiAl on itself. The slab was cut from the crystal at rev-vdW-DF2's lattice (a = 2.881 Å), and is 6.2 Å thick, with its lowest 50% of atoms held and Al and Ni outermost. In rev-vdW-DF2 it had the lowest surface energy of 8 endings of 5 low-index faces that aren't polar, each in its smallest cell, at chemical potentials midway between those of the film's equilibria with its two neighbouring solids. In rev-vdW-DF2's tests of this slab with Cl, CO and an adatom, a finer k-mesh than the energies' moved an energy of adsorption by up to 0.02 eV (1.2%), a wider cell (where the site was the same) by 0.01 eV (1.1%), and more held layers by 0.04 eV (2.9%), where the percentages are of those energies' mean size.", "method": "Plane-wave PAW DFT in our DFT code. rev-vdW-DF2 made the structures and vibrations, from starts that learned potentials proposed, and r²SCAN+rVV10, optB88-vdW and RPBE are single points on those structures. optB88-vdW is close kin to rev-vdW-DF2, so their agreement shows little. RPBE has no dispersion, so it binds large fragments too weakly, to the slab and to each other. A star marks what is adsorbed. Energies are electronic, with no zero-point energy unless they say so. PET-MAD ran with D3 dispersion. The slab is Al32Ni32, with its lowest 32 atoms held, in a cell of 0.94 nm² by 22.5 Å, with a dipole correction. Its k-mesh is 2×2 shifted for structures and 3×3 for energies, which are extrapolated from a Gaussian smearing of 0.2 eV. Each energy had a search for lower electronic states. rev-vdW-DF2's also tested for a magnet, and the other methods have spin only where it found one. In a bond or a structure the slab's atoms are marked (s) and the layer's (l), and z is from the slab's highest atom under the layer alone. Atoms count as bonded within 1.22 times the sum of their covalent radii plus 0.1 Å, and hollows of different stacking aren't told apart. Wavenumbers are with the slab held still, so by the reduced mass the stretch of a bond to one of its atoms is too low, by up to about half where that atom is much the lighter. The layer is held still too, so the stretch of a heavy atom's bond to one of its light atoms can be several times too low. The layer's copies are spectators, and whatever the equation names is added to them. Every structure has that same count, which stay whole on the slab but are arranged anew, and its energy is taken against the layer alone, as its own search arranged it, which needn't be the lowest way. What is added can squeeze the spectators into the rest of a small cell, which can cost more than on a wide face at this coverage. Only a metal atom that is added, bare or in a complex, may bond to spectators, and not if one of its ligands is their like. Any other bond to one counts as another species, and so as another step. Whether such a layer would form, or last at a process's temperature, isn't tested here.", "the_layer_alone_in_rev-vdW-DF2": {"copies_by_their_bonds": {"I to 2 Al and 2 Ni": 2}}, "known_errors": ["Against 9 binding energies of H, O and small molecules on Ru, Rh and Ir, derived from measurements, the mean absolute error was 0.33 eV (29% of the mean size) in rev-vdW-DF2, 0.49 (43%) in r²SCAN+rVV10, 0.33 (29%) in optB88-vdW and 0.29 (25%) in RPBE. In rev-vdW-DF2, all of them were too strong. RPBE's error is mostly that of NH₃ and two alkanes, which it binds too weakly or not at all. In rev-vdW-DF2, 7 differences between them of over 0.2 eV (0.61 on average) were 25% off, and 100% had the right sign. So rev-vdW-DF2 missed our pass mark (0.2 eV and 25%, with differences under 50% off and 85% right in sign). Trends between faces are barely tested. No measured case had a halogen, a precursor or a large ligand, or was on Mo or a compound.", "In all 26 whole reactions that were checked against tabulated enthalpies (of metal halides, carbonyls and RuO₄), all four methods put the way from the gaseous precursor to the film too far uphill, by a mean 1.6 to 1.9 eV a molecule (47% to 57% of the mean size). Their spread doesn't show this error, and how it's shared among the steps is unknown.", "That check is of clean faces. Among spectators only two values were checked, water's binding among O on Ru and CO's barrier to burning among O on Rh (with 0.44 of a layer, against the measured 0.5), and the mean absolute error was 0.18 eV (20% of the mean size) in rev-vdW-DF2, 0.33 (37%) in r²SCAN+rVV10, 0.18 (21%) in optB88-vdW and 0.27 (30%) in RPBE. These are too few for a pass.", "A lower arrangement may exist. A fragment that is no step's reactant has seldom had such a start.", "Of 161 random states and tops on covered faces, a search twice as long from another seed found one lower by over 0.1 eV for 29 (18%), by 1.12 eV at most, and only a higher one for 25. It found one for 1 of the 2 that had none.", "In 14 random cases with no spin in the narrower cells, VASP's r²SCAN+rVV10 gave the saddles' heights over their two ends within 0.008 eV of this program's on average (1.0% of their mean size), and 0.04 eV at worst."], "search": "The learned potential PET-MAD relaxed 72 starts, and then 32 changes to the lowest. Some were set aside, as it broke up (1 start). Another learned potential relaxed the lowest again. DFT relaxed 5 of the proposed structures.", "reaction": "Ni(solid) + 7 CH4(g) → Ni(cyclo[C(CHCH3)CHCHCHCH])* + 10 H2(g)", "its_energy_eV": {"covered": {"rev-vdW-DF2": 6.77, "r²SCAN+rVV10": 7.77, "optB88-vdW": 6.64, "RPBE": 8.89, "range": "2.25 eV, 30% of their mean size (1.13 eV without RPBE)", "signs": "agree"}, "clean": {"rev-vdW-DF2": 6.86, "r²SCAN+rVV10": 7.84, "optB88-vdW": 6.76, "RPBE": 8.8}}, "rise_from_the_clean_face_eV": {"rev-vdW-DF2": -0.09, "r²SCAN+rVV10": -0.06, "optB88-vdW": -0.13, "RPBE": 0.09, "range": "0.22 eV, of values near zero (0.07 eV without RPBE)", "signs": "differ, but only by RPBE's"}, "in_rev-vdW-DF2": {"bonded": "Ni to 2 Al and 2 Ni; C to 1 Al", "bonded_on_the_clean_face": "Ni to 2 Al and 2 Ni; C to 1 Al", "bonds_to_the_slab_Å": {"Ni1–Ni(s)": [2.36, 2.44], "Ni1–Al(s)": [2.45, 2.51], "C6–Al(s)": [2.12]}, "own_bonds_Å": {"C2–C6": 1.53, "Ni1–C8": 2.2, "C6–C8": 1.47, "Ni1–C9": 2.13, "C8–C9": 1.44, "Ni1–C11": 2.08, "C9–C11": 1.43, "Ni1–C13": 2.08, "C11–C13": 1.43, "Ni1–C15": 2.11, "C8–C15": 1.44, "C13–C15": 1.43}, "bader_charge_e": -1.11, "bader_charges_e": {"Ni1": -0.32, "C2": 0.03, "C6": -0.46, "C8": -0.07, "C9": -0.14, "C11": -0.1, "C13": -0.1, "C15": -0.11}, "work_function_eV": {"the_layer_alone": 4.53, "with_it": 4.28}, "to_the_nearest_spectators_Å": ["H7–I(l) 3.02", "H10–I(l) 3.17"], "structure_Å": "Ni1 0.00 0.00 1.57; C2 -1.36 3.92 3.13; H3 -1.42 3.82 4.23; H4 -1.31 4.99 2.88; H5 -2.31 3.55 2.70; C6 -0.15 3.18 2.56; H7 0.79 3.66 2.89; C8 -0.10 1.75 2.91; C9 -1.22 0.86 3.09; H10 -2.27 1.14 3.04; C11 -0.73 -0.44 3.47; H12 -1.34 -1.30 3.70; C13 0.70 -0.38 3.49; H14 1.37 -1.18 3.77; C15 1.08 0.95 3.12; H16 2.10 1.32 3.05; Al(s) 1.57 -1.29 0.11; Al(s) -1.61 0.99 0.02; Ni(s) -0.90 -1.45 -0.17; Ni(s) 0.92 1.14 -0.28; Al(s) -0.01 3.36 0.45; I(l) 3.63 4.38 2.13; I(l) -5.01 -0.14 2.11"}, "run_times": ["a search for a fragment's layers with the learned potential PET-MAD (74 atoms): 964 s on 16 vCPUs (AMD EPYC).", "anneals by molecular dynamics, and relaxations with a learned potential, and not DFT (66 atoms): 77 s on one shared H100.", "relaxations with a learned potential, and not DFT, 2 runs (66 to 82 atoms): 1 to 3 s each on one shared H100.", "rev-vdW-DF2 relaxation of a slab in our DFT code, 10 runs (66 to 82 atoms): 34 to 311 s each on 16 vCPUs (AMD EPYC, Intel Xeon).", "rev-vdW-DF2 single point on a slab in our DFT code, with a search for lower electronic states, 3 runs (66 to 82 atoms): 47 to 689 s each on 16 vCPUs (AMD EPYC, Intel Xeon).", "a search for a fragment's poses with the learned potential PET-MAD (80 atoms): 889 s on 16 vCPUs (AMD EPYC).", "a search for a fragment's poses among spectators with the learned potential PET-MAD (82 atoms): 331 s on 16 vCPUs (Intel Xeon).", "r²SCAN+rVV10 single point on a slab in our DFT code, with a search for lower electronic states, 2 runs (66 to 82 atoms): 89 to 113 s each on 16 vCPUs (AMD EPYC).", "optB88-vdW single point on a slab in our DFT code, with a search for lower electronic states, 2 runs (66 to 82 atoms): 38 to 43 s each on 16 vCPUs (AMD EPYC).", "RPBE single point on a slab in our DFT code, with a search for lower electronic states, 2 runs (66 to 82 atoms): 31 s each on 16 vCPUs (AMD EPYC).", "rev-vdW-DF2 force constants of an adsorbate by finite differences in our DFT code, 3 runs (82 atoms): 359 to 604 s each on 16 vCPUs (AMD EPYC, Intel Xeon)."]}